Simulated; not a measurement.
{"formula": "Cs8HfMo6O24", "space_group": "C2/m", "property": "band gap", "method": {"name": "HSE06, without phonons or spin–orbit coupling, but for the values that name the coupling", "program": "dft"}, "notes": ["The change that spin–orbit coupling makes to the gap is from HSE06 made self-consistent with it.", "Coordinates of k are in the reciprocal axes of the conventional cell."], "structure": {"cell": {"a": 10.402, "b": 19.479, "c": 8.347, "beta": 108.91}, "sites": [["Cs", "4g", 0, 0.3357, 0], ["Cs", "4i", 0.2121, 0, 0.1489], ["Cs", "8j", 0.1916, 0.3268, 0.6111], ["Hf", "2c", 0, 0, 0.5], ["Mo", "4i", 0.379, 0, 0.7036], ["Mo", "8j", 0.1011, 0.1535, 0.7815], ["O", "4i", 0.2095, 0, 0.5386], ["O", "4i", 0.3528, 0, 0.899], ["O", "8j", 0.0096, 0.2238, 0.2742], ["O", "8j", 0.0141, 0.0741, 0.6849], ["O", "8j", 0.0256, 0.4277, 0.3126], ["O", "8j", 0.1691, 0.1453, 0.0022], ["O", "8j", 0.2341, 0.171, 0.7039]], "relaxed_in": "r²SCAN", "starting_structure": "a calculated one from the Materials Cloud three-dimensional crystals database, as copied in the data set Massive Atomic Diversity"}, "values": {"band_gap_eV": 5.58, "gap_type": "indirect, but nearly direct", "valence_top_at": "zone-boundary point k = (0, 1, 0)", "conduction_bottom_at": "zone-boundary point k = (0.5, 0.5, 0)", "least_direct_gap_eV": 5.59, "least_direct_gap_at": "zone-boundary point k = (0.5, 0.5, 0)", "band_gap_with_spin_orbit_eV": 5.57, "least_direct_gap_with_spin_orbit_eV": 5.58}, "ground_state": {"method": "r²SCAN", "program": "dft", "energy_above_hull_meV_per_atom": 0, "band_gap_eV": 4.49, "band_gap_with_spin_orbit_eV": 4.49, "magnetic_order": "none"}, "notes_on_the_results": {"on_the_method": {"known_error": "In our tests on 35 oxides of early transition metals to which it gave over 4 eV, HSE06's gap was always wider than the measured one, mostly an edge of absorption, by 1.0 eV on average."}}, "run_times": {"this_property": ["HSE06 single point with band energies, 2 runs (39 atoms, 6 k-points): 25 s (bands at 2 k-points) and 29 s (bands at 5 k-points) on 32 vCPUs.", "HSE06+SOC single point with band energies (39 atoms, 6 k-points, bands at 2 k-points): 2.3 min on 32 vCPUs (AMD EPYC).", "Together these used 1.7 vCPU-hours."]}}